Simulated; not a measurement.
{"material": "amorphous Si₀.₉Sc₀.₁O₁.₉₅ on 4H-SiC", "family": "amorphous insulators on GaN and silicon carbide", "design": {"channel": "4H-SiC", "host": "Si", "guest": "Sc", "share": 0.1, "nitrogen": 0}, "what": "one cell of amorphous Si₀.₉Sc₀.₁O₁.₉₅", "formula": "Sc4O76Si35", "method": "Quenched from the melt with the learned potential PET-MAD, which also gave the vibrations, and relaxed with its cell in r²SCAN (our DFT code). The gap with vibrations is from one snapshot, so its difference from the gap at rest is noisy. A gap is at Γ. It passes over one filled level for every 20 anions, and up to as many empty ones that are spread over fewer than ten atoms. The optical permittivity is from r²SCAN in VASP.", "check_against_measurements": {"summary": "Barriers for holes were compared with 18 photoemission values from three groups, mostly of simple oxides on GaN. A change of insulator within one group's values was 0.63 eV off, against 1.03 eV for predicting no change, but among the metal oxides alone it was hardly better than predicting no change. Barriers for electrons failed the same check (1.6 eV off, no better than no change), and oxynitrides, the interface's own dipole and the other properties are unchecked.", "properties": {"barrier for holes": {"bar": "missed, with an error in a change of 0.63 eV, where 0.5 was allowed and predicting no change gives 1.03", "least_change_taken_as_resolved": "0.65 eV"}}, "failed": {"barrier for electrons": "an error in a change of 1.63 eV, against a bar of 0.50 and 1.60 for predicting no change"}}, "known_limit": "Against 12 measured cases on GaN and SiC, ten of this method's conduction edges were within about 0.8 eV, as often high as low. MgO's was about 3 eV too low, and that of an oxide of Al and Ti 1.5 eV too high. So a change in the barrier for electrons between insulators was no better than predicting none.", "caveats": ["By our own rule, a cell is partly crystallised if its cations' strongest Bragg peak is over half a perfect crystal's. Glassy ones have 0.15 to 0.4 of it, and some lie between.", "The hybrid's gaps of these glasses can miss those of real films by about 2 eV either way. Silica's is 9.9 eV against a measured 8.9 (Afanas'ev and Stesmans, 2000), and MgO's barriers on GaN are 2.3 eV for holes and 0.1 for electrons, against a measured 1.2 and 2.8 (Supardan and colleagues, 2019)."], "quench_ps": 13.8, "partly_crystallised": false, "density_g_cm3": 2.353, "optical_permittivity_zz": 2.275, "gap_ev": {"r2scan": 5.732, "hse06": 7.128, "dielectric_dependent_pbe0": 10.103, "dielectric_dependent_pbe0_with_vibrations": 8.914}, "cations": {"Sc": {"anions_around": 5.25, "median_bond_angstrom": 2.051}, "Si": {"anions_around": 4.0, "median_bond_angstrom": 1.621}}, "largest_force_left_ev_angstrom": 0.036, "structure_from_learned_potential": {"lattice_angstrom": [[11.896, 0.0, 0.0], [0.0, 11.896, 0.0], [0.0, 0.0, 11.896]], "sites_fractional": [["Si", 0.5865, 0.371, 0.5721], ["Si", 0.4762, 0.8958, 0.3359], ["Si", 0.822, 0.2695, 0.2029], ["Sc", 0.0444, 0.5616, 0.5504], ["Si", 0.7976, 0.8278, 0.8708], ["O", 0.2078, 0.5707, 0.1326], ["O", 0.9542, 0.1453, 0.4532], ["O", 0.542, 0.8381, 0.0075], ["Si", 0.9441, 0.6282, 0.7854], ["O", 0.4712, 0.0466, 0.9373], ["O", 0.3954, 0.4488, 0.3362], ["O", 0.1825, 0.3679, 0.241], ["Si", 0.4712, 0.4576, 0.2229], ["O", 0.5946, 0.6571, 0.3979], ["O", 0.5048, 0.1249, 0.1364], ["O", 0.2389, 0.3946, 0.9542], ["O", 0.4121, 0.8551, 0.4478], ["O", 0.149, 0.0207, 0.9735], ["O", 0.2007, 0.5535, 0.3609], ["Sc", 0.1849, 0.7527, 0.7637], ["O", 0.0655, 0.85, 0.721], ["Si", 0.5238, 0.625, 0.5102], ["Sc", 0.1721, 0.6277, 0.9832], ["Si", 0.7324, 0.9409, 0.3432], ["O", 0.9363, 0.975, 0.0931], ["O", 0.2518, 0.3801, 0.7328], ["Si", 0.2203, 0.2507, 0.3012], ["O", 0.1272, 0.8825, 0.1482], ["O", 0.8481, 0.3934, 0.2523], ["Si", 0.3703, 0.3796, 0.9948], ["O", 0.9953, 0.9814, 0.3039], ["Si", 0.8202, 0.732, 0.274], ["Si", 0.7752, 0.2493, 0.7064], ["O", 0.8958, 0.3064, 0.6929], ["O", 0.6697, 0.8165, 0.8212], ["O", 0.6386, 0.33, 0.4516], ["O", 0.4623, 0.9586, 0.6428], ["Si", 0.5784, 0.6864, 0.2637], ["O", 0.1986, 0.6127, 0.6536], ["Si", 0.1918, 0.9035, 0.0294], ["O", 0.2839, 0.449, 0.5387], ["Si", 0.1859, 0.3292, 0.8455], ["O", 0.7821, 0.8548, 0.0038], ["Si", 0.4216, 0.5717, 0.8454], ["Si", 0.2773, 0.5028, 0.666], ["O", 0.7719, 0.2132, 0.8392], ["O", 0.6995, 0.7167, 0.2082], ["O", 0.7799, 0.029, 0.4325], ["O", 0.3051, 0.6323, 0.8828], ["Si", 0.9203, 0.4937, 0.3107], ["Si", 0.4312, 0.1253, 0.2502], ["O", 0.4034, 0.9968, 0.2833], ["O", 0.0537, 0.3515, 0.8482], ["O", 0.5723, 0.3712, 0.2407], ["O", 0.3926, 0.4207, 0.1202], ["O", 0.6746, 0.3347, 0.6711], ["Si", 0.8614, 0.0777, 0.5294], ["O", 0.2648, 0.9871, 0.7972], ["O", 0.3185, 0.1946, 0.2239], ["O", 0.0468, 0.0588, 0.7782], ["O", 0.0573, 0.4375, 0.6488], ["O", 0.3003, 0.8464, 0.638], ["O", 0.5207, 0.5811, 0.2003], ["O", 0.9695, 0.473, 0.4328], ["O", 0.3921, 0.6182, 0.4696], ["O", 0.0228, 0.5208, 0.2242], ["O", 0.5315, 0.649, 0.8638], ["O", 0.2915, 0.0979, 0.6137], ["Si", 0.8009, 0.9661, 0.0805], ["Si", 0.4945, 0.161, 0.0068], ["Si", 0.3286, 0.9857, 0.6752], ["O", 0.9281, 0.9844, 0.603], ["O", 0.8596, 0.709, 0.8544], ["O", 0.7152, 0.2187, 0.2711], ["O", 0.4901, 0.7898, 0.2521], ["O", 0.7492, 0.9637, 0.2079], ["O", 0.4361, 0.8485, 0.8426], ["Si", 0.5534, 0.7815, 0.8799], ["Si", 0.9742, 0.3999, 0.7471], ["Si", 0.4309, 0.8391, 0.5803], ["Si", 0.1561, 0.5018, 0.236], ["O", 0.4683, 0.3111, 0.5943], ["O", 0.8475, 0.6085, 0.3178], ["O", 0.1694, 0.7961, 0.9488], ["O", 0.8993, 0.4995, 0.8022], ["O", 0.9205, 0.1808, 0.2302], ["O", 0.9297, 0.7856, 0.2082], ["O", 0.5076, 0.185, 0.3464], ["O", 0.4454, 0.4558, 0.9118], ["O", 0.2081, 0.1961, 0.8437], ["O", 0.3936, 0.2476, 0.9821], ["O", 0.5739, 0.5101, 0.5626], ["Si", 0.7381, 0.1984, 0.9702], ["Si", 0.4366, 0.9181, 0.9644], ["Sc", 0.3161, 0.2592, 0.577], ["Si", 0.999, 0.9042, 0.1912], ["O", 0.0693, 0.634, 0.8454], ["O", 0.1198, 0.1613, 0.3028], ["O", 0.5997, 0.9393, 0.3686], ["O", 0.7919, 0.8215, 0.3729], ["O", 0.3281, 0.9125, 0.0449], ["O", 0.7813, 0.1465, 0.6164], ["O", 0.8015, 0.2738, 0.0662], ["Si", 0.9952, 0.1179, 0.3251], ["Si", 0.1636, 0.0677, 0.8468], ["O", 0.869, 0.9245, 0.8071], ["O", 0.5143, 0.7322, 0.599], ["Si", 0.6086, 0.2757, 0.3316], ["O", 0.7519, 0.069, 0.0084], ["Si", 0.9763, 0.9515, 0.7259], ["Si", 0.317, 0.5166, 0.4223], ["O", 0.6055, 0.2276, 0.971], ["O", 0.9532, 0.6516, 0.6523], ["O", 0.2652, 0.2657, 0.4259], ["O", 0.3992, 0.5416, 0.7135]]}, "structure_after_r2scan": {"lattice_angstrom": [[12.071, 0.023, 0.076], [0.023, 11.909, 0.02], [0.076, 0.02, 11.676]], "sites_fractional": [["Si", 0.586, 0.3736, 0.5739], ["Si", 0.48, 0.9003, 0.3352], ["Si", 0.821, 0.2713, 0.2014], ["Sc", 0.0488, 0.5623, 0.5483], ["Si", 0.7954, 0.8242, 0.8693], ["O", 0.2108, 0.5719, 0.1376], ["O", 0.9532, 0.1493, 0.4477], ["O", 0.5409, 0.8325, 0.0099], ["Si", 0.9477, 0.6278, 0.7886], ["O", 0.472, 0.0407, 0.9386], ["O", 0.3937, 0.4499, 0.3353], ["O", 0.1814, 0.3684, 0.2429], ["Si", 0.4708, 0.4601, 0.2205], ["O", 0.5906, 0.6589, 0.396], ["O", 0.5072, 0.1289, 0.1367], ["O", 0.2375, 0.387, 0.9605], ["O", 0.4155, 0.8555, 0.4474], ["O", 0.1527, 0.0211, 0.9818], ["O", 0.1982, 0.5521, 0.3675], ["Sc", 0.1831, 0.7543, 0.763], ["O", 0.0643, 0.8499, 0.7195], ["Si", 0.5202, 0.6259, 0.5108], ["Sc", 0.1734, 0.6294, 0.9869], ["Si", 0.7321, 0.9413, 0.3446], ["O", 0.9375, 0.9704, 0.0862], ["O", 0.2519, 0.3801, 0.7372], ["Si", 0.2184, 0.2496, 0.3009], ["O", 0.1246, 0.8755, 0.1502], ["O", 0.8504, 0.3933, 0.2522], ["Si", 0.3691, 0.3739, 0.9936], ["O", 0.9933, 0.9829, 0.3003], ["Si", 0.8156, 0.7305, 0.2715], ["Si", 0.7782, 0.2561, 0.7028], ["O", 0.897, 0.3134, 0.687], ["O", 0.6696, 0.8092, 0.8206], ["O", 0.6388, 0.3344, 0.4512], ["O", 0.4589, 0.9584, 0.6452], ["Si", 0.5766, 0.6886, 0.2595], ["O", 0.1994, 0.6127, 0.6539], ["Si", 0.1944, 0.9013, 0.0325], ["O", 0.2872, 0.4467, 0.5403], ["Si", 0.1842, 0.3259, 0.849], ["O", 0.7783, 0.8556, 0.0034], ["Si", 0.4199, 0.569, 0.8453], ["Si", 0.2758, 0.5022, 0.6685], ["O", 0.7771, 0.2186, 0.8368], ["O", 0.6981, 0.7143, 0.2034], ["O", 0.7834, 0.026, 0.4345], ["O", 0.305, 0.6283, 0.8863], ["Si", 0.9194, 0.4942, 0.3111], ["Si", 0.4323, 0.1306, 0.2516], ["O", 0.4065, 0.002, 0.286], ["O", 0.0536, 0.3465, 0.8495], ["O", 0.5737, 0.3771, 0.2387], ["O", 0.394, 0.4171, 0.1194], ["O", 0.6765, 0.3398, 0.6713], ["Si", 0.864, 0.0809, 0.5277], ["O", 0.2616, 0.9844, 0.7993], ["O", 0.3197, 0.197, 0.2245], ["O", 0.0452, 0.0549, 0.7867], ["O", 0.0636, 0.4383, 0.6499], ["O", 0.2994, 0.8461, 0.6375], ["O", 0.5152, 0.5853, 0.1965], ["O", 0.9657, 0.4751, 0.436], ["O", 0.3904, 0.62, 0.4697], ["O", 0.024, 0.5215, 0.2255], ["O", 0.5292, 0.6441, 0.8648], ["O", 0.2919, 0.0983, 0.6144], ["Si", 0.8033, 0.967, 0.0775], ["Si", 0.496, 0.1578, 0.0031], ["Si", 0.3265, 0.9851, 0.6756], ["O", 0.9334, 0.9913, 0.6029], ["O", 0.8604, 0.707, 0.8571], ["O", 0.7147, 0.2215, 0.2714], ["O", 0.4948, 0.7964, 0.2479], ["O", 0.7527, 0.9656, 0.2077], ["O", 0.4374, 0.8438, 0.8425], ["Si", 0.553, 0.7762, 0.8801], ["Si", 0.9778, 0.3997, 0.7471], ["Si", 0.43, 0.839, 0.5823], ["Si", 0.1551, 0.5016, 0.2399], ["O", 0.4705, 0.3116, 0.5975], ["O", 0.8447, 0.6073, 0.3148], ["O", 0.1739, 0.7973, 0.9468], ["O", 0.9058, 0.4989, 0.8071], ["O", 0.9185, 0.1811, 0.2231], ["O", 0.9256, 0.7855, 0.2078], ["O", 0.5065, 0.1923, 0.3478], ["O", 0.4419, 0.45, 0.9073], ["O", 0.2067, 0.1931, 0.8442], ["O", 0.3955, 0.2429, 0.9774], ["O", 0.5705, 0.5117, 0.5639], ["Si", 0.738, 0.2003, 0.9677], ["Si", 0.4371, 0.9126, 0.9668], ["Sc", 0.3198, 0.2594, 0.5785], ["Si", 0.9967, 0.9018, 0.1888], ["O", 0.0699, 0.6356, 0.8504], ["O", 0.1183, 0.1614, 0.2939], ["O", 0.6007, 0.945, 0.3692], ["O", 0.7847, 0.8185, 0.3729], ["O", 0.3286, 0.9076, 0.0489], ["O", 0.7841, 0.1524, 0.6133], ["O", 0.7961, 0.2786, 0.064], ["Si", 0.9948, 0.1197, 0.3181], ["Si", 0.1622, 0.0656, 0.8511], ["O", 0.866, 0.9206, 0.8032], ["O", 0.5113, 0.7319, 0.6022], ["Si", 0.6082, 0.2803, 0.3303], ["O", 0.7573, 0.0718, 0.0065], ["Si", 0.9764, 0.9513, 0.7272], ["Si", 0.317, 0.518, 0.4237], ["O", 0.606, 0.2218, 0.9633], ["O", 0.9586, 0.6514, 0.6531], ["O", 0.2582, 0.2616, 0.4291], ["O", 0.3967, 0.5422, 0.7114]]}, "run_times": ["r²SCAN and HSE06 on the channel's crystal in our DFT code (8 atoms): 8 s on 16 vCPUs (Intel Xeon).", "melt, quench and vibrations of the glass with PET-MAD, 6 runs (115 atoms): 929 to 3,135 s each on 4 vCPUs (AMD EPYC, Intel Xeon).", "r²SCAN relaxation of the glass in our DFT code, 6 runs (115 atoms): 183 to 496 s each on 16 vCPUs (AMD EPYC, Intel Xeon).", "levels of the glass in our DFT code, once with HSE06 and twice with dielectric-dependent PBE0, 6 runs (115 atoms): 244 to 432 s each on 16 vCPUs (AMD EPYC, Intel Xeon).", "melt and quench of the insulator on the channel with PET-MAD, 10 runs (289 atoms): 1,184 to 4,136 s each on 16 vCPUs (AMD EPYC, Intel Xeon).", "r²SCAN relaxation of the stack in our DFT code, 10 runs (385 atoms): 173 to 745 s each on 16 vCPUs (AMD EPYC, Intel Xeon)."]}